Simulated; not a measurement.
{"formula": "Ba2NdSbO6", "space_group": "Fm-3m", "property": "electric field gradients and quadrupole couplings", "method": {"name": "r²SCAN", "program": "our DFT code", "known_error": "In our tests on 74 crystals, 83 quadrupole couplings of various elements lay typically 10% from the measured ones, and within 25% four times in five, though small ones can be far off."}, "notes": ["The gradients are for atoms at rest. Vzz is the tensor's principal value of largest size. A coupling is the size of eQVzz/h, for the isotope's tabulated quadrupole moment Q (Stone, IAEA, INDC(NDS)-0833, 2021).", "Spin–orbit coupling is left out, which can move the gradients at and beside Sb. In our tests it moved some heavy elements' by next to nothing, and Bi's in Bi₂Se₃ by over half.", "Any hyperfine field from the 4f moments of Nd is left out.", "The remaining notes are on the crystal's structure and ground state.", "Nd is calculated as trivalent, with its 4f electrons held in the core, so their moment and levels are left out. Its PAW file is pslibrary's, regenerated with an added f projector that was set by agreement with VASP.", "The gap in r²SCAN is usually too narrow, but the 4f levels that are left out, above all Pr's and Tb's, can really lie inside a wide gap, and make the real one narrower still.", "The ground state's values with spin–orbit coupling are our DFT code's without it, plus the changes that VASP finds in r²SCAN, since our DFT code can't add it with our PAW files that hold 4f electrons in the core."], "caution": "The crystal's structure or ground state is in some doubt; see the notes after the results.", "values": {"sites": {"Ba": {"Vzz_1e21_V_per_m2": 0.0}, "Nd": {"Vzz_1e21_V_per_m2": 0.0}, "Sb": {"Vzz_1e21_V_per_m2": 0.0}, "O": {"Vzz_1e21_V_per_m2": 5.73, "asymmetry": 0.0, "Vzz_axis": "along ⟨100⟩ (towards a neighbouring Sb)", "isotope": "17O", "quadrupole_coupling_size_MHz": 3.54, "highest_NQR_line_MHz": 1.06}}}, "structure": {"cell": {"a": 8.6}, "sites": [["Ba", "8c", 0.25, 0.25, 0.25], ["Nd", "4a", 0, 0, 0], ["Sb", "4b", 0.5, 0.5, 0.5], ["O", "24e", 0.2688, 0, 0]], "relaxed_in": "r²SCAN", "starting_structure": "a calculated one from the Materials Project"}, "ground_state": {"method": "r²SCAN", "program": "our DFT code", "energy_above_hull_meV_per_atom": 5, "magnetic_order_without_4f_moments": "none"}, "notes_on_the_results": {"notes": ["Among the atoms of O, Vzz lies along 3 different directions.", "By Löwdin's projections, O's p orbital along the axis of Vzz holds 1.56 electrons, and the two across it 1.74 each on average. These counts move charge from anions to cations, so they compare only between sites with like neighbours, and to about 0.03 electron. In our tests an imbalance of under 0.2 electron followed the gradient poorly.", "The remaining notes are on the crystal's structure and ground state.", "The crystal lies 5 meV per atom above another structure of this formula, one from the Materials Project in space group R-3."]}, "run_times": {"this_property": ["Our DFT code, r²SCAN single point with electric field gradients (10 atoms, 6×6×6 k-mesh): 6 s on 4 vCPUs (AMD EPYC).", "Our DFT code, r²SCAN single point (10 atoms, 6×6×6 k-mesh): 8 s on 4 vCPUs (AMD EPYC).", "Together these used 56 vCPU-seconds."]}}